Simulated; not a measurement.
{"formula": "Cs3PtO4", "space_group": "I4/mmm", "property": "magnetic ordering temperature, exchange couplings and magnons", "method": {"name": "r²SCAN fit to collinear orders' energies, with a classical Monte Carlo", "program": "The DFT code and UppASD 6.0.2", "known_error": "On insulators in our tests, it came within a quarter of the measured ordering temperature for 8 of 17, and was mostly too high."}, "notes": ["The couplings are from the energies of collinear orders, with the relaxed crystal held. 12 runs were made, in cells of up to 32 atoms. The k-meshes have 27 to 63 points.", "The magnons are from linear spin-wave theory without anisotropy.", "The Curie–Weiss temperature is much rougher than an ordering temperature, and can have the wrong sign where couplings compete.", "A coupling's neighbours are the number of such pairs that an atom of its first site has, on average.", "With the same couplings, quantum spins S would have mean-field and Curie–Weiss temperatures (S + 1)/S times as large as these classical ones.", "The values leave out spin–orbit coupling.", "The remaining notes are on the crystal's structure and ground state.", "The magnetic orders were compared without spin–orbit coupling, which is strong on Pt, and can change which is lowest.", "r²SCAN can choose the wrong magnetic order, or give one to a crystal that really has none."], "caution": "The crystal's structure or ground state is in some doubt; see the notes after the results.", "structure": {"cell": {"a": 6.858, "c": 7.839}, "sites": [["Cs", "2a", 0, 0, 0], ["Cs", "4d", 0, 0.5, 0.25], ["Pt", "2b", 0, 0, 0.5], ["O", "8h", 0.3055, 0.3055, 0]], "relaxed_in": "r²SCAN", "starting_structure": "a calculated one from the Alexandria database"}, "values": {"neel_temperature_K": 37, "mean_field_temperature_K": 48, "curie_weiss_temperature_K": -51, "model_keeps_the_order": true, "magnon_bandwidth_meV": 8.4, "fastest_magnon_speed_km_per_s": 4.9, "mean_spins_with_what_they_induce_μB": {"Pt": 3.0}, "chief_couplings": [{"pair": "Pt–Pt", "distance_Å": 6.24, "neighbours": 8, "spins": "opposed", "J_meV": -1.61}, {"pair": "Pt–Pt", "distance_Å": 6.86, "neighbours": 4, "spins": "parallel", "J_meV": -0.05}, {"pair": "Pt–Pt", "distance_Å": 7.84, "neighbours": 2, "spins": "parallel", "J_meV": -0.11}]}, "ground_state": {"method": "r²SCAN", "program": "dft", "energy_above_hull_meV_per_atom": 0, "magnetic_order": "antiferromagnetic"}, "notes_on_the_results": {"notes": ["They are fitted to E = −Σ J e·e over pairs of unit vectors, so a positive J favours parallel spins. There are 3 couplings, out to 7.8 Å, which take in those of longer bonds. The fit misses the energies by 0.07 meV per spin, where those energies span 13 meV per spin.", "All of one atom's couplings add up to: Pt +12.4 meV. In such a sum each counts as positive where it favours this order. In the model, parallel spins lie 13 meV per spin above this order, with the structure held.", "In the model this order is stable against every small turn, so no spiral, canting or other order lies lower.", "The remaining notes are on the crystal's structure and ground state.", "Without a U, the gap in r²SCAN of a compound with moments on an open d shell can be several times too narrow."]}, "run_times": {"this_property": ["r²SCAN single point, 4 runs (16 atoms, spin-polarised): from 18 s (54 k-points) to 24 s (63 k-points) on 4 vCPUs (Intel Xeon), summing to 80 s.", "r²SCAN single point, 8 runs (spin-polarised): from 6 s (16 atoms, 63 k-points) to 19 s (32 atoms, 32 k-points) on 16 vCPUs (Intel Xeon), summing to 98 s.", "UppASD, classical Heisenberg Monte Carlo temperature scan with the model's ground state and spin waves (2 spins and 14 couplings per cell, supercells of some thousands of spins): 20 s on 16 vCPUs (AMD EPYC).", "Together these used 37 vCPU-minutes."]}}